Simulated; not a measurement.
{"formula": "Ag3Zn2Al", "space_group": "P4/mmm", "property": "Bader charges", "method": {"name": "r²SCAN, with Bader's analysis of the density", "program": "our DFT code", "known_error": "In our tests on over 100 crystals, our DFT code's and VASP's mean charges of an element differed by 0.01 e in the median, and by about 0.3 e at most, in perchlorates, where our DFT code's match a calculation with all the electrons."}, "notes": ["Sites are numbered by element in the order of the structure's list, and are given only where an element's atoms differ by 0.05 e or more.", "A Bader charge is not an oxidation state: in a salt it's usually smaller, and in an alloy it also counts how the atoms share the space.", "Our own script averages the atoms' charges, and gives any maximum of the density on a bond between two like atoms of a non-metal or metalloid to those atoms.", "Electrons between the atoms, as in an electride, count as an atom's unless the density has a maximum there."], "structure": {"cell": {"a": 3.165, "c": 9.381}, "sites": [["Ag", "1a", 0, 0, 0], ["Ag", "2g", 0, 0, 0.3313], ["Zn", "2h", 0.5, 0.5, 0.1631], ["Al", "1d", 0.5, 0.5, 0.5]], "relaxed_in": "r²SCAN", "starting_structure": "a calculated one from the Alexandria database"}, "values": {"mean_charges_e": {"Ag": -0.6, "Zn": 0.3, "Al": 1.2}, "charges_of_unlike_sites_e": {"Ag1": -0.31, "Ag2": -0.74}, "mean_basin_volumes_Å3": {"Ag": 19.1, "Zn": 13.1, "Al": 10.4}}, "ground_state": {"method": "r²SCAN", "program": "our DFT code", "energy_above_hull_meV_per_atom": 29, "magnetic_order": "none"}, "run_times": {"this_property": ["Our DFT code, r²SCAN single point with Bader charges (6 atoms, 968 k-points): 16 s on 4 vCPUs (AMD EPYC)."]}}